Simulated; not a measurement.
{"conductor": "W (bcc)", "grain_boundary": "asymmetric 35.4° boundary (1 -4 1)/(-11 -4 5) (Σ27)", "guest": "O", "series": ["One O atom in each repeat of the asymmetric 35.4° boundary (1 -4 1)/(-11 -4 5) (Σ27) of W (bcc)"], "method_of_the_energies": "Plane-wave PAW DFT in our DFT code, at 0 K, without vibrations or spin–orbit coupling. The periodic cell has 244 atoms, and two boundaries about 15 Å apart, which an inversion makes alike. r²SCAN relaxed its atoms (to 0.015 eV/Å, on a coarser mesh, and without the program's test for saddles) and its third vector. The energies are single points on a mesh of 16 k-points in the whole zone, in a single layer along the normal, with a Gaussian smearing of 0.15 eV extrapolated to none, and with the search for lower electronic states on. Those in PBEsol and RPBE are on r²SCAN's structures, scaled evenly to each method's own bulk volume. The plane waves fade out smoothly around 540 eV in r²SCAN, 510 eV in PBEsol and 510 eV in RPBE. The segregation energy is the cost of moving the guest to the boundary from the perfect crystal, so a negative one favours the boundary. In the perfect crystal the guest has the lowest of 4 forms that r²SCAN relaxed, in holes that a learned potential proposed or in an atom's place. That cell is fixed, and has 144 sites and 64 k-points. Any of the host's atoms that are gained or lost count at the bulk's energy. The clean boundary has the same cutoffs and k-points.", "method_of_the_resistance": "Landauer transmission at zero bias between two semi-infinite perfect crystals, from plane-wave PAW DFT in our DFT code, in r²SCAN, PBEsol and LAK (the meta-GGA of Lebeda, Aschebrock and Kümmel), all on one structure. The junction's potential comes from a slab of 365 atoms, with about 15 Å or more of each crystal, k-points that span 38 Å or more, a Gaussian smearing of 0.1 eV and no search for lower electronic states. Each crystal's potential comes from a bulk run of its own. The plane waves fade out smoothly around 540 eV in r²SCAN, 510 eV in PBEsol and 570 eV in LAK. The conductance per area, G, is averaged over the electrons' energies at 300 K, with the atoms at rest, and is summed over 42 inequivalent k-points in r²SCAN, on a fixed mesh of 10×8. With G₁ and G₂ the perfect crystals' ballistic conductances, the specific resistance is 1/G − (1/G₁ + 1/G₂)/2, a formula that takes the arriving electrons' directions to be randomised. 1 fΩ m² is 10⁻¹⁵ Ω m². The junction is one boundary of the periodic cell, cut midway to the next on each side, and not relaxed again. The program's second, refined self-consistent run was left out.", "structure_found_by": "The clean boundary is the lowest that r²SCAN relaxed after a search on learned potentials. The learned potential PET-MAD relaxed one O atom in each of 226 of the boundary's holes, which gave 88 unlike sites that lie within 4 Å of its plane and beside a disturbed atom. This series takes that potential's three lowest, and others spread evenly over its ranks. This one was number 29 from the lowest, and r²SCAN relaxed it, with no annealing. The guests repeat with the cell.", "tests": "For three lone O and C atoms at such boundaries in Ru and Cu, finer meshes at the boundary changed the segregation energy by at most 0.025 eV (2.5%). A finer sum over k-points, with 15 Å of each crystal in place of 11, changed the added resistance by at most 3% of itself. Thicker grains weren't tested with a guest. Without one, grains about 1.7 times as thick changed the resistance by 7% in MoSi2, by 4% in Cu and by under 2% in seven other conductors. On 15 ordered grain boundaries in 11 conductors, 25 Å of each crystal in the slab changed the resistance by at most 0.5%. As a second code, SIESTA with TBtrans repeated 21 of our smaller general boundaries and faults in PBEsol, on the same structures and by the same formula. Of those, 9 had guests, and all were drawn at random. Our DFT code's whole resistance differed from SIESTA's by a median 0.9%, and by at most 19%.", "lab_check": "We found no usable measurement of what a known amount of an impurity adds to a boundary's resistance. On elemental metals' clean boundaries this method missed its lab check, as in earlier studies, since real polycrystals resisted up to several times as much. These energies haven't been compared with measurements.", "geometry": {"chosen": "At random, from the boundaries with unlike planes on the two sides that fit a small periodic cell, are turned by over 15° and lie over 10° from a symmetric one, leaving out those near Σ3 to Σ11. It stands for a general boundary, but isn't a draw from a real film's.", "lower grain": {"plane": "(1 -4 1)", "along_x": "[-1 -1 -3]"}, "upper grain": {"plane": "(-11 -4 5)", "along_x": "[-1 -1 -3]"}, "disorientation_deg": 35.4, "that_smallest_equivalent_rotation's_axis_from_the_boundary's_normal_deg": 18, "sigma": 27, "largest_strain_of_either_grain_in_the_plane_percent": 0.0, "r²SCAN_lattice_constants_A": [3.169, 3.169, 3.169]}, "doubts": ["Some of these results are doubtful; see the notes after them."], "guests_per_nm2": 0.78, "segregation_energy_eV": {"r²SCAN": -2.46, "PBEsol": -2.33, "RPBE": -2.23}, "resistance": {"r²SCAN": {"specific_resistance_fOhm_m2": 1.53, "conductance_per_fOhm_m2": 0.371, "perfect_crystal's_ballistic_conductance_per_fOhm_m2": {"lower grain": 0.867, "upper grain": 0.846}, "percent_of_channels_reflected": {"lower grain": 57.2, "upper grain": 56.2}, "percent_that_must_reflect_for_want_of_a_channel_at_the_same_wavevector_of_this_cell": {"lower grain": 6.0, "upper grain": 3.0}, "change_in_the_resistance_on_every_other_k_point_percent": 1.9}, "PBEsol": {"specific_resistance_fOhm_m2": 1.41, "conductance_per_fOhm_m2": 0.404, "perfect_crystal's_ballistic_conductance_per_fOhm_m2": {"lower grain": 0.948, "upper grain": 0.929}, "percent_of_channels_reflected": {"lower grain": 57.4, "upper grain": 56.5}, "percent_that_must_reflect_for_want_of_a_channel_at_the_same_wavevector_of_this_cell": {"lower grain": 6.0, "upper grain": 4.0}, "change_in_the_resistance_on_every_other_k_point_percent": -0.1}, "LAK": {"specific_resistance_fOhm_m2": 1.75, "conductance_per_fOhm_m2": 0.3246, "perfect_crystal's_ballistic_conductance_per_fOhm_m2": {"lower grain": 0.764, "upper grain": 0.735}, "percent_of_channels_reflected": {"lower grain": 57.5, "upper grain": 55.8}, "percent_that_must_reflect_for_want_of_a_channel_at_the_same_wavevector_of_this_cell": {"lower grain": 7.0, "upper grain": 3.0}, "change_in_the_resistance_on_every_other_k_point_percent": 2.8}, "PBEsol+SOC": {"no_result": "It ran out of memory."}}, "its_range_across_methods_as_percent_of_their_mean": 21.5, "resistivity_that_one_such_boundary_across_a_line_every_10_nm_would_add_uOhm_cm": {"r²SCAN": 15.3, "PBEsol": 14.1, "LAK": 17.5}, "the_clean_boundary": {"r²SCAN_energy_J_m2": 2.85, "specific_resistance_fOhm_m2": {"r²SCAN": 1.45, "PBEsol": 1.36, "LAK": 1.66}}, "added_resistance": {"fOhm_m2": {"r²SCAN": 0.075, "PBEsol": 0.045, "LAK": 0.09}, "as_percent_of_the_clean": {"r²SCAN": 5.2, "PBEsol": 3.3, "LAK": 5.4}, "agreement": "Every method has the resistance rise.", "fOhm_m2_on_every_other_k_point": {"r²SCAN": 0.086, "PBEsol": 0.06, "LAK": 0.114}}, "the_boundary": {"about": "In r²SCAN, against the perfect crystal with as many atoms. An atom is disturbed if its dozen or so nearest neighbours lie, as a root mean square, over 0.27 Å from their places on either side. Those counts, the distances and the holes are of the host's atoms alone. A guest's neighbours reach to 1.25 times its shortest bond to another element, allowing for the atoms' sizes.", "guests": [{"height_over_the_boundary's_plane_A": 2.1, "neighbours_A": [["W", 2.08], ["W", 2.1], ["W", 2.11], ["W", 2.16], ["W", 2.18]], "Voronoi_volume_A3": 11.3, "Bader_charge_e": -1.31}], "the_guest_in_the_bulk": {"sort": "an added atom", "neighbours_A": [["W", 1.95], ["W", 1.95], ["W", 1.96], ["W", 1.96]], "Voronoi_volume_A3": 10.2, "Bader_charge_e": -1.31}, "farthest_that_a_host_atom_moved_A": 0.86, "with_the_guests": {"repeat's_area_A2": 127.8, "excess_volume_A3_per_A2": 0.34, "disturbed_atoms_per_nm2": 41.5, "thickness_of_their_layer_A": 9.9, "change_in_pairs_within_3.83_A_per_nm2": {"W–W": -11.0}, "shortest_distances_A": {"W–W": {"here": 2.53, "in_the_bulk": 2.74}}, "roomiest_hole's_distance_to_its_atoms_A": {"here": 2.14, "in_the_bulk": 1.77}}, "clean": {"repeat's_area_A2": 127.8, "excess_volume_A3_per_A2": 0.29, "disturbed_atoms_per_nm2": 37.6, "thickness_of_their_layer_A": 6.4, "change_in_pairs_within_3.83_A_per_nm2": {"W–W": -9.4}, "shortest_distances_A": {"W–W": {"here": 2.55, "in_the_bulk": 2.74}}, "roomiest_hole's_distance_to_its_atoms_A": {"here": 2.11, "in_the_bulk": 1.77}}}, "structure": {"repeat_in_the_plane_A": [[10.5103, 0.0, 0.0], [0.4777, 12.1613, 0.0]], "lower_crystal": {"fills_the_heights_below_A": -0.373, "vectors_A": [[-1.911, -4.0538, 0.0], [5.2552, 0.0, 0.0], [-2.8664, -1.126, 0.7469]], "atoms_A": [["W", 5.494, 6.081, 0.0]]}, "atoms_between_A": [["W", 2.156, 10.135, -0.017], ["W", 7.405, 10.136, -0.017], ["W", 5.494, 6.081, 0.0], ["W", 0.239, 6.081, 0.0], ["W", 3.583, 2.026, 0.017], ["W", 8.832, 2.026, 0.018], ["W", 9.798, 9.009, 0.728], ["W", 4.543, 9.008, 0.729], ["W", 7.879, 4.953, 0.763], ["W", 0.717, 0.901, 0.764], ["W", 2.628, 4.951, 0.764], ["W", 5.966, 0.903, 0.766], ["W", 6.932, 7.883, 1.47], ["W", 1.677, 7.881, 1.476], ["W", 8.83, 11.943, 1.484], ["W", 3.58, 11.939, 1.496], ["W", 10.268, 3.828, 1.51], ["W", 5.012, 3.822, 1.517], ["W", 0.71, 10.822, 2.212], ["W", 5.963, 10.822, 2.223], ["W", 9.316, 6.748, 2.23], ["W", 4.064, 6.746, 2.231], ["W", 2.141, 2.707, 2.263], ["W", 7.395, 2.706, 2.266], ["W", 3.108, 9.688, 2.95], ["W", 8.357, 9.691, 2.953], ["W", 1.192, 5.621, 2.996], ["W", 9.774, 1.589, 2.998], ["W", 6.445, 5.615, 3.003], ["W", 4.523, 1.579, 3.02], ["W", 10.763, 8.554, 3.692], ["W", 5.509, 8.545, 3.694], ["W", 1.666, 0.47, 3.756], ["W", 6.914, 0.472, 3.762], ["W", 8.83, 4.494, 3.775], ["W", 3.575, 4.482, 3.778], ["W", 7.892, 7.412, 4.438], ["W", 2.636, 7.406, 4.441], ["W", 9.77, 11.513, 4.443], ["W", 4.515, 11.511, 4.501], ["W", 0.702, 3.392, 4.518], ["W", 5.956, 3.368, 4.538], ["W", 1.688, 10.392, 5.135], ["W", 6.917, 10.396, 5.149], ["W", 5.022, 6.278, 5.226], ["W", 10.276, 6.296, 5.229], ["W", 8.334, 2.269, 5.276], ["W", 3.065, 2.25, 5.284], ["W", 4.102, 9.204, 5.829], ["W", 9.345, 9.219, 5.841], ["W", 0.188, 1.172, 5.971], ["W", 2.154, 5.183, 6.006], ["W", 7.408, 5.167, 6.019], ["W", 5.406, 1.156, 6.042], ["W", 6.492, 8.097, 6.637], ["W", 1.254, 8.107, 6.643], ["W", 7.834, 0.132, 6.804], ["W", 9.792, 4.038, 6.818], ["W", 4.533, 4.01, 6.832], ["W", 10.699, 11.083, 7.282], ["W", 5.345, 11.138, 7.414], ["W", 8.855, 6.996, 7.438], ["W", 3.595, 6.985, 7.44], ["W", 1.63, 2.93, 7.526], ["W", 6.867, 2.879, 7.59], ["W", 2.304, 0.469, 7.603], ["W", 2.719, 10.049, 7.818], ["W", 7.94, 9.995, 7.868], ["W", 5.982, 5.905, 8.215], ["W", 0.763, 5.925, 8.234], ["W", 9.465, 1.692, 8.463], ["W", 5.169, 8.81, 8.755], ["W", 10.45, 8.817, 8.765], ["W", 4.666, 1.427, 8.9], ["W", 8.274, 4.521, 8.948], ["W", 3.072, 4.498, 8.955], ["W", 1.276, 11.246, 9.709], ["W", 6.564, 11.145, 9.745], ["W", 9.224, 11.53, 9.793], ["W", 2.519, 8.65, 9.933], ["W", 7.815, 8.659, 10.01], ["W", 0.283, 4.029, 10.098], ["W", 5.518, 4.109, 10.165], ["W", 7.011, 1.868, 10.19], ["W", 4.102, 6.521, 10.224], ["W", 9.381, 6.518, 10.224], ["W", 1.787, 1.754, 10.247], ["W", 3.695, 11.598, 10.61], ["O", 7.302, 0.054, 11.173], ["W", 5.001, 9.297, 11.259], ["W", 10.243, 9.335, 11.262], ["W", 6.446, 6.907, 11.336], ["W", 1.184, 6.93, 11.342], ["W", 2.626, 4.635, 11.575], ["W", 9.396, 2.32, 11.58], ["W", 7.899, 4.614, 11.58], ["W", 4.068, 2.328, 11.616], ["W", 0.256, 0.018, 12.054], ["W", 5.408, 0.036, 12.074], ["W", 2.161, 9.838, 12.34], ["W", 7.407, 9.763, 12.409], ["W", 3.559, 7.483, 12.655], ["W", 8.824, 7.463, 12.664], ["W", 10.284, 5.13, 12.788], ["W", 5.029, 5.146, 12.804], ["W", 1.198, 2.816, 12.94], ["W", 6.459, 2.823, 12.955], ["W", 2.63, 0.524, 13.201], ["W", 7.933, 0.503, 13.207], ["W", 4.526, 10.355, 13.595], ["W", 9.797, 10.338, 13.615], ["W", 0.717, 7.993, 13.855], ["W", 5.973, 7.999, 13.86], ["W", 2.145, 5.67, 14.063], ["W", 7.404, 5.672, 14.067], ["W", 8.848, 3.342, 14.225], ["W", 3.585, 3.351, 14.235], ["W", 10.274, 1.038, 14.472], ["W", 5.017, 1.049, 14.478], ["W", 6.927, 10.862, 14.79], ["W", 1.683, 10.86, 14.797], ["W", 3.098, 8.528, 15.104], ["W", 8.353, 8.527, 15.13], ["W", 9.795, 6.198, 15.319], ["W", 4.534, 6.207, 15.325]], "upper_crystal": {"fills_the_heights_above_A": 15.408, "vectors_A": [[-5.2552, 0.0, 0.0], [-0.4777, -12.1613, 0.0], [1.4332, -2.3272, 0.249]], "atoms_A": [["W", 11.224, 3.88, 15.532]]}}, "notes_on_the_results": {"doubts": ["The host has changed its form, which the added resistance includes. With the guests taken out again, r²SCAN relaxes it to 0.16 eV a repeat above the clean form, where it has 1.49 fΩ m² against the clean form's 1.45."]}, "run_times": ["relaxations of the guest in the boundary's holes, on the learned potential PET-MAD (244 atoms): 1,123 s on 32 vCPUs (AMD EPYC).", "r²SCAN relaxation of the boundary with its guest, in our DFT code (244 atoms): 616 s on 32 vCPUs (Intel Xeon).", "r²SCAN single points of the grains' perfect crystals, in our DFT code, 2 runs (1 atoms): 8 to 42 s each on 16 vCPUs (AMD EPYC).", "r²SCAN relaxation of the clean boundary, in our DFT code (242 atoms): 199 s on 32 vCPUs (AMD EPYC 9755).", "relaxations of the guest in the perfect crystal's holes, on the learned potential PET-MAD (145 atoms): 71 s on 32 vCPUs (AMD EPYC).", "r²SCAN relaxation of the guest in the perfect crystal, in our DFT code, 4 runs (144 to 145 atoms): 389 to 1,197 s each on 16 vCPUs (AMD EPYC, AMD EPYC 9755, Intel Xeon 6975P-C).", "r²SCAN single point of the perfect supercell, in our DFT code (144 atoms): 247 s on 16 vCPUs (Intel Xeon).", "r²SCAN single point of the guest in the perfect crystal, in our DFT code (145 atoms): 95 s on one H100.", "r²SCAN single point of the perfect supercell, in our DFT code (144 atoms): 69 s on one H100.", "PBEsol relaxation of the bulk, in our DFT code (1 atoms): 9 s on one H200.", "PBEsol single point of the guest in the perfect crystal, in our DFT code (145 atoms): 57 s on one H100.", "PBEsol single point of the perfect supercell, in our DFT code (144 atoms): 40 s on one H100.", "RPBE relaxation of the bulk, in our DFT code (1 atoms): 7 s on one H200.", "RPBE single point of the guest in the perfect crystal, in our DFT code (145 atoms): 58 s on one H100.", "RPBE single point of the perfect supercell, in our DFT code (144 atoms): 38 s on one H100.", "r²SCAN single point of the bicrystal with its guests, in our DFT code (244 atoms): 130 s on one H100.", "PBEsol single point of the bicrystal with its guests, in our DFT code (244 atoms): 88 s on one H100.", "PBEsol single points of the grains' perfect crystals, in our DFT code (1 atoms): 43 s on 16 vCPUs (Intel Xeon).", "RPBE single point of the bicrystal with its guests, in our DFT code (244 atoms): 51 s on one H100.", "RPBE single points of the grains' perfect crystals, in our DFT code (1 atoms): 60 s on 16 vCPUs (AMD EPYC).", "r²SCAN single point of the bicrystal, in our DFT code (242 atoms): 110 s on one H100.", "PBEsol single point of the bicrystal, in our DFT code (242 atoms): 1,644 s on 32 vCPUs (AMD EPYC).", "RPBE single point of the bicrystal, in our DFT code (242 atoms): 2,799 s on 32 vCPUs (Intel Xeon).", "r²SCAN transmission in our DFT code, 3 runs (364 to 365 atoms): 568 to 627 s each on one H100.", "PBEsol transmission in our DFT code, 2 runs (364 to 365 atoms): 334 to 369 s each on one H100.", "LAK transmission in our DFT code, 2 runs (364 to 365 atoms): 682 to 702 s each on one H100.", "transmission in our DFT code, with no result as it ran out of memory, 4 runs: 108 to 417 s each on one H100.", "PBEsol+SOC transmission in our DFT code, in which at least one calculation stopped for want of memory, 4 runs: 545 to 942 s each on 32 vCPUs (AMD EPYC, Intel Xeon).", "r²SCAN relaxation of the boundary with its guests taken out again, in our DFT code (242 atoms): 198 s on 32 vCPUs (AMD EPYC)."]}